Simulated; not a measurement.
{"formula": "KYTe2", "space_group": "R-3m", "property": "Bader charges", "method": {"name": "r²SCAN+rVV10, with Bader's analysis of the density", "program": "our DFT code", "known_error": "In our tests on over 100 crystals, our DFT code's and VASP's mean charges of an element differed by 0.01 e in the median, and by about 0.3 e at most, in perchlorates, where our DFT code's match a calculation with all the electrons."}, "notes": ["A Bader charge is not an oxidation state: in a salt it's usually smaller, and in an alloy it also counts how the atoms share the space.", "Our own script averages the atoms' charges, and gives any maximum of the density on a bond between two like atoms of a non-metal or metalloid to those atoms.", "The values leave out spin–orbit coupling.", "The remaining notes are on the crystal's structure and ground state.", "The gap in r²SCAN+rVV10 is typically 20 to 30% too narrow, by our tests.", "With spin–orbit coupling a gap in r²SCAN+rVV10 is usually too narrow, so it needn't be nearer the real one than the gap without."], "structure": {"cell": {"a": 4.464, "c": 24.301}, "sites": [["K", "3a", 0, 0, 0], ["Y", "3b", 0, 0, 0.5], ["Te", "6c", 0, 0, 0.2373]], "relaxed_in": "r²SCAN+rVV10", "starting_structure": "a calculated one from the Materials Project"}, "values": {"mean_charges_e": {"K": 0.79, "Y": 1.89, "Te": -1.34}, "mean_basin_volumes_Å3": {"K": 22.2, "Y": 16.6, "Te": 50.5}}, "ground_state": {"method": "r²SCAN+rVV10", "program": "our DFT code", "energy_above_hull_meV_per_atom": 0, "magnetic_order": "none"}, "run_times": {"this_property": ["Our DFT code, r²SCAN+rVV10 single point with Bader charges (4 atoms, 338 k-points): 7 s on 4 vCPUs (AMD EPYC)."]}}